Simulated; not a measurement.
{"formula": "MgNiIr4Ga2", "space_group": "P4/mmm", "property": "Bader charges", "method": {"name": "r²SCAN, with Bader's analysis of the density", "program": "our DFT code", "known_error": "In our tests on over 100 crystals, our DFT code's and VASP's mean charges of an element differed by 0.01 e in the median, and by about 0.3 e at most, in perchlorates, where our DFT code's match a calculation with all the electrons."}, "notes": ["Sites are numbered by element in the order of the structure's list, and are given only where an element's atoms differ by 0.05 e or more.", "A Bader charge is not an oxidation state: in a salt it's usually smaller, and in an alloy it also counts how the atoms share the space.", "Our own script averages the atoms' charges, and gives any maximum of the density on a bond between two like atoms of a non-metal or metalloid to those atoms.", "Electrons between the atoms, as in an electride, count as an atom's unless the density has a maximum there.", "The values leave out spin–orbit coupling.", "The remaining notes are on the crystal's structure and ground state.", "r²SCAN can give a metal moments that are too large, or that the real one lacks, and can choose the wrong order."], "values": {"mean_charges_e": {"Mg": 1.63, "Ni": 0.43, "Ir": -0.92, "Ga": 0.8}, "charges_of_unlike_sites_e": {"Ga1": 0.88, "Ga2": 0.73}, "mean_basin_volumes_Å3": {"Mg": 4.5, "Ni": 9.5, "Ir": 18.7, "Ga": 10.0}}, "structure": {"cell": {"a": 4.252, "c": 6.024}, "sites": [["Mg", "1a", 0, 0, 0], ["Ni", "1d", 0.5, 0.5, 0.5], ["Ir", "4i", 0, 0.5, 0.2597], ["Ga", "1b", 0, 0, 0.5], ["Ga", "1c", 0.5, 0.5, 0]], "relaxed_in": "r²SCAN", "starting_structure": "a calculated one from the Open Quantum Materials Database"}, "ground_state": {"method": "r²SCAN", "program": "our DFT code", "energy_above_hull_meV_per_atom": 27, "magnetic_order": "ferromagnetic"}, "run_times": {"this_property": ["Our DFT code, r²SCAN single point with Bader charges (8 atoms, 768 k-points, spin-polarised): 77 s on 4 vCPUs (AMD EPYC)."]}}